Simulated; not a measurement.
{"formula": "Er2Al", "space_group": "Pnma", "property": "optical response and colour of a metal", "method": {"name": "r²SCAN", "program": "our DFT code", "known_error": "In our tests on 21 metals, its reflectance near 633 nm missed the measured one by 4 percentage points in the median, but by 19 to 28 in copper, TiN and AuAl₂, and in an earlier test by 38 in VN."}, "notes": ["The spectrum is that of independent particles, without local fields or spin–orbit coupling. The free electrons' damping isn't calculated, but taken as 0.1 eV. The transitions between bands are smeared by 0.1 eV, and their lifetimes, which would smooth peaks and dips, are left out.", "A reflectance is a flat surface's at normal incidence, and the colour is that of its mirror reflection in daylight. They and ε are means over polarisations. The film is free-standing and has that mean ε, and the sunlight is AM1.5G. The sphere is far smaller than the wavelength, and a value for a range is a mean over photon energy. The dip is the lowest clear local minimum from 390 to 750 nm, and its place is only rough.", "The 4f electrons of Er are held in the core, so every transition from or to them is missing.", "The lowest plasmon is taken as the first energy at which ε₁ rises through zero with an ε₂ under 2, or under 5 if that zero is sharp. The strongest peak of energy loss can lie far higher. Over 8 eV ε₁ often grazes zero, so the plasmon can be many eV wide, and another zero could have counted. Its energy hasn't been tested against measurement.", "The remaining notes are on the crystal's structure and ground state.", "Er is calculated as trivalent, with its 4f electrons held in the core, so their moment and levels are left out. Its PAW file is pslibrary's, regenerated with an added f projector that was set by agreement with VASP."], "caution": "The crystal's structure or ground state is in some doubt; see the notes after the results.", "values": {"unscreened_plasma_energy_of_free_electrons_eV": 2.62, "least_unscreened_plasma_energy_over_polarisations_eV": 2.31, "polarisation_of_plasmon_and_onset": "along c", "lowest_plasmon_eV": 13.45, "interband_onset_eV": null, "reflectance_percent": {"450 nm": 48, "550 nm": 53, "633 nm": 52, "650 nm": 53}, "permittivity_at_633_nm": {"ε1": -0.57, "ε2": 18}, "dip_in_reflectance": {"wavelength_nm": 430, "reflectance_percent": 47}, "interband_ε2": {"0.5 eV": 52, "0.75 eV": 41, "1 eV": 36, "1.25 eV": 34, "1.5 eV": 25, "2 eV": 18, "3 eV": 13, "5 eV": 5.3}, "plasmonic_quality_−ε1/ε2_at_633_nm": 0.03, "colour_CIELAB": {"L*": 78, "a*": -2, "b*": 3, "C*": 4}, "sunlight_absorbed_by_an_opaque_piece_percent": 43, "daylight_through_a_10_nm_film_percent": 26, "width_of_hyperbolic_range_eV": 0.0, "absorption_of_a_small_sphere_in_water_um2_per_um3": {"400 to 700 nm": 18, "700 to 1350 nm": 5.3}, "mean_interband_ε2_from_800_to_2500_nm": 37}, "structure": {"cell": {"a": 6.48, "b": 5.033, "c": 9.314}, "sites": [["Er", "4c", 0.0264, 0.25, 0.2103], ["Er", "4c", 0.1896, 0.25, 0.5727], ["Al", "4c", 0.2103, 0.25, 0.8966]], "relaxed_in": "r²SCAN", "starting_structure": "a calculated one from the Materials Project"}, "ground_state": {"method": "r²SCAN", "program": "our DFT code", "energy_above_hull_meV_per_atom": 0, "magnetic_order_without_4f_moments": "none"}, "notes_on_the_results": {"notes": ["The free electrons' plasma energy is 2.62 eV (2.7 along a, 2.3 along b and 2.9 along c). The plasmon is given for light polarised along c, where the crystal conducts best. That polarisation's ε₁ first rises through zero at 0.77 eV, but with an ε₂ of 33 that is too damped to count as a plasmon. The lowest zero that is sharp, or has little loss, is the plasmon at 13.45 eV.", "For light polarised along c, the ε₂ of the transitions between bands is already over 1 at 0.3 eV, the lowest energy that is looked at, so no onset is given. A clear window, in which it stays under 1 just above the plasmon, is looked for only where the plasmon lies under 5 eV.", "At 633 nm, by axis, ε is −1.5 + 18i along a, 0.76 + 17i along b and −0.94 + 19i along c. Depending on the polarisation, it reflects 53% along a, 50% along b and 54% along c, a contrast of 4 points.", "The absorption of a small sphere of it in water has no strong, clear peak between 0.5 and 5 eV, but rises to 100 μm² per μm³ by 5 eV. The sphere's plasmon needs ε₁ near −3.5 and a small ε₂.", "From 0.31 eV to 0.76 eV, ε₁ is negative for one polarisation and positive for another, and that is the widest of several such stretches. But to count as hyperbolic it has to be larger in size than ε₂ in both, and no such range is 0.05 eV wide. Within that stretch it comes nearest at 0.60 eV, where ε is 14 + 47i along a, 12 + 53i along b and −14 + 48i along c.", "The remaining notes are on the crystal's structure and ground state.", "Learned potentials relaxed some other structures of this formula and put them higher, and DFT didn't calculate them, so one may still be lower."]}, "run_times": {"this_property": ["Our DFT code, r²SCAN single point with independent-particle optics (12 atoms, 210 k-points, 124 empty bands): 37 min on 4 vCPUs (AMD EPYC)."]}}